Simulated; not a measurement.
{"formula": "CaFePoO6", "space_group": "P-31c", "property": "orbital make-up of the electronic states", "method": {"name": "r²SCAN+U (U = 2.5 eV on Fe), with Löwdin's projections of the states", "program": "our DFT code", "known_error": "In our tests on eleven compounds of Cr to Ni, VASP's U, which acts on other orbitals than our DFT code's, gave the d states 1 to 9 points more of the valence edge, in one made the lowest empty state another band's, and moved the d states' centre up by up to 0.4 eV and the anion's p down by up to 0.6 in the five where those were compared, while another choice of orbitals often changes a share by 10 to 60% of itself."}, "notes": ["Our DFT code projects the states on free atoms' orbitals, made orthogonal by Löwdin's method, and our own script averages over energy, so counts and shares are approximate.", "A shell's centre is the mean energy of the middle 80% of its filled states, over all its element's atoms, and its marks are the means around their 10% and 90% points. Its count includes its share of the bonds, so a formally empty shell has one too.", "What a shell has below the lowest energy that is counted, as in the 2s bands of N, O and F, is left out, so its count can be short.", "Energies are from the valence-band top, and states are counted down to −12 eV. A shell may have gaps between its marks, so its centre is a mean and needn't be a level. Weight in a distant band can pull a mark far out, and the centre too.", "The U lowers the filled states of the shell that it acts on and raises the empty ones, so these figures depend on its size.", "The shares of the highest filled and the lowest empty state are means over any states that are degenerate with them. Those within 0.3 eV can differ, since a flatter band nearby can outweigh that state.", "The rest of the states lies in shells that aren't named, such as most elements' outer s, or in no orbital, as between the atoms. Most metals' empty p shells aren't projected on, so their neighbours' counts and shares take in part of that weight.", "The empty d shell of Ca is projected on for the shares, and not for the counts.", "The d shell of Ca is wide enough to take in part of the neighbours' states, so its weight in the filled states can be too high.", "These states are calculated without spin–orbit coupling, which would split Po 6p.", "The remaining notes are on the crystal's structure and ground state.", "Nearly all the compounds of Po from which the hull is built are copies of like elements' compounds, so a missing competing phase is likelier than usual.", "In our tests on oxides, the gap in r²SCAN with a U missed measured ones by 0.5 eV on average, and was about as often too wide as too narrow.", "r²SCAN+U can choose the wrong magnetic order, or give one to a crystal that really has none."], "caution": "The crystal's structure or ground state is in some doubt; see the notes after the results.", "structure": {"cell": {"a": 5.245, "c": 10.106}, "sites": [["Ca", "2b", 0, 0, 0], ["Fe", "2c", "1/3", "2/3", 0.25], ["Po", "2d", "2/3", "1/3", 0.25], ["O", "12i", 0.0142, 0.3758, 0.1407]], "relaxed_in": "r²SCAN+U (U = 2.5 eV on Fe)", "starting_structure": "a guess, made by putting other elements into another crystal's structure, with its cell estimated from like compounds, by learned potentials and a fit to DFT's volumes"}, "values": {"filled_shells": {"Fe 3d": {"electrons_per_atom": 5.6, "centre_eV": -5.76, "lower_mark_eV": -7.1, "upper_mark_eV": -2.2}, "Po 6p": {"electrons_per_atom": 1.3, "centre_eV": -4.96, "lower_mark_eV": -6.3, "upper_mark_eV": -3.2}, "O 2p": {"electrons_per_atom": 5.0, "centre_eV": -2.59, "lower_mark_eV": -5.3, "upper_mark_eV": -1.0}}, "shares_within_0.3_eV_of_the_valence_band_top_percent": {"O 2p": 78, "Fe 3d": 17, "Ca 3d": 1, "Po 6p": 1, "the rest": 3}, "shares_within_0.3_eV_of_the_conduction_band_bottom_percent": {"O 2p": 65, "Fe 3d": 28, "Ca 3d": 2, "Po 6p": 1, "the rest": 5}, "shares_of_the_highest_filled_state_percent": {"O 2p": 80, "Fe 3d": 17, "the rest": 2}, "shares_of_the_lowest_empty_state_percent": {"O 2p": 60, "Fe 3d": 29, "Ca 3d": 3, "Po 6p": 2, "the rest": 6}, "other_spins_edge_below_the_valence_band_top_eV": 0.64, "other_spins_edge_above_the_conduction_band_bottom_eV": 0.33, "top_and_bottom_have_opposite_spins": false}, "ground_state": {"method": "r²SCAN+U", "program": "our DFT code", "energy_above_hull_meV_per_atom": 100, "magnetic_order": "ferromagnetic"}, "notes_on_the_results": {"notes": ["The remaining notes are on the crystal's structure and ground state.", "In its magnetic order, a distortion strains the crystal by up to 3.0% and shifts atoms by up to 0.09 Å, which is averaged out in the structure that is given.", "The electrons with a U may settle in several states, and this is the lowest that a search found in this cell."]}, "run_times": {"this_property": ["Our DFT code, r²SCAN+U single point with density of states, 2 runs (18 atoms, 147 k-points, 864-point k-mesh for the density of states, spin-polarised): 2.7 to 2.8 min each on 16 vCPUs (Intel Xeon).", "Of these, the runs added for the analysis of the shells (methods run: r²SCAN+U) used 44 vCPU-minutes.", "Of these, the runs added for the analysis of the band edges (methods run: r²SCAN+U) used 43 vCPU-minutes.", "A calculation may also rest on runs that weren't added for it."]}}